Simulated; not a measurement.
{"formula": "Y5RhTe4", "space_group": "I4/mmm", "property": "orbital make-up of the electronic states", "method": {"name": "r²SCAN+rVV10, with Löwdin's projections of the states", "program": "our DFT code", "known_error": "In our tests on 61 crystals, our DFT code and VASP agreed within 0.05 eV on a centre and 1 point on a share nine times in ten, but another choice of orbitals often changes a share by 10 to 60% of itself, and typically moves a centre by 0.1 eV, or by 0.3 for an early metal's d and 0.7 for a metal's p."}, "notes": ["Our DFT code projects the states on free atoms' orbitals, made orthogonal by Löwdin's method, and our own script averages over energy, so counts and shares are approximate.", "A shell's centre is the mean energy of the middle 80% of its filled states, over all its element's atoms, and its marks are the means around their 10% and 90% points. Its count includes its share of the bonds, so a formally empty shell has one too.", "Energies are from the Fermi level, and states are counted down to −12 eV, or −17 for Y 4d, Te 5s and Te 5p. A shell may have gaps between its marks, so its centre is a mean and needn't be a level. Weight in a distant band can pull a mark far out, and the centre too.", "Densities of states are of both spins, and are converged to about 5%, except beside narrow peaks and in dips. Those at the Fermi level are averaged over about 0.1 eV, so beside a steep edge they take in its tail.", "The rest of the states lies in shells that aren't named, such as most elements' outer s, or in no orbital, as between the atoms. Most metals' empty p shells aren't projected on, so their neighbours' counts and shares take in part of that weight.", "The d shell of Y is wide enough to take in part of the neighbours' states, so its weight in the filled states and at the Fermi level can be too high.", "These states are calculated without spin–orbit coupling, which would split Te 5p."], "structure": {"cell": {"a": 4.255, "c": 30.83}, "sites": [["Y", "2a", 0, 0, 0], ["Y", "4e", 0, 0, 0.2096], ["Y", "4e", 0, 0, 0.4178], ["Rh", "2b", 0, 0, 0.5], ["Te", "4e", 0, 0, 0.104], ["Te", "4e", 0, 0, 0.3095]], "relaxed_in": "r²SCAN+rVV10", "starting_structure": "a calculated one from the Alexandria database"}, "values": {"filled_shells": {"Y 4d": {"electrons_per_atom": 2.1, "centre_eV": -2.94, "lower_mark_eV": null, "upper_mark_eV": -0.3}, "Rh 4d": {"electrons_per_atom": 8.4, "centre_eV": -2.7, "lower_mark_eV": -3.4, "upper_mark_eV": -1.8}, "Te 5s": {"electrons_per_atom": 1.6, "centre_eV": -12.49, "lower_mark_eV": -12.9, "upper_mark_eV": -11.8}, "Te 5p": {"electrons_per_atom": 4.5, "centre_eV": -4.16, "lower_mark_eV": -5.5, "upper_mark_eV": -2.8}}, "states_at_the_fermi_level_per_eV_per_atom": 0.47, "mean_states_per_eV_per_atom_in_ranges_from_the_fermi_level": {"−1.5 to 0 eV": 0.28, "−0.3 to 0 eV": 0.42, "0 to 0.3 eV": 0.51, "0 to 1.5 eV": 0.67}, "shares_at_the_fermi_level_percent": {"Y 4d": 75, "Te 5p": 6, "Rh 4d": 5, "the rest": 13}, "states_at_the_fermi_level_per_eV_per_atom_of_its_element": {"Y 4d": 0.71, "Rh 4d": 0.25, "Te 5s": 0.005, "Te 5p": 0.075}}, "ground_state": {"method": "r²SCAN+rVV10", "program": "our DFT code", "energy_above_hull_meV_per_atom": 67, "magnetic_order": "none"}, "notes_on_the_results": {"notes": ["Part of Y 4d lies far down, among the s bands, which pull its lower mark down to −7.9 eV, so that isn't given as a value.", "Within 1.5 eV of the Fermi level the density of states, per eV and atom and averaged over about 0.1 eV, is highest (0.90) at +1.40 eV. Within 1.5 eV of the Fermi level it is lowest (0.038) at −1.20 eV."]}, "run_times": {"this_property": ["Our DFT code, r²SCAN+rVV10 single point with density of states (10 atoms, 9×9×9 k-mesh, 16×16×16 k-mesh for the density of states): 45 s on 16 vCPUs (AMD EPYC)."]}}